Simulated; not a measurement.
{"formula": "Co3O4", "space_group": "Fd-3m", "property": "infrared spectrum", "method": {"name": "PBEsol+U (U = 3.32 eV on Co), from the harmonic vibrations at Γ and the Born charges", "program": "dft", "known_error": "In our tests of r²SCAN on 200 measured infrared and Raman lines of 41 crystals, half of the frequencies were within 1.6% and nine in ten within 7%, soft ones worst, but no intensity was compared with a measurement; none of those tests was in PBEsol+U."}, "notes": ["By symmetry, the optical modes are A1g + Eg + 3T2g, seen in Raman spectra alone; 4T1u, seen in infrared spectra alone; and 2A2u + 2Eu + T1g + 2T2u, seen in neither.", "The magnetic order has less symmetry than the atoms, and the modes are averaged over its domains, so any splitting that it causes is left out.", "The lines are at their harmonic, transverse frequencies. Stability away from Γ wasn't calculated. Only some are described one by one, mostly the strongest. Intensities are areas, averaged over directions and for a mole of the formula as it's written. A relative one has the largest as 100, and is null where symmetry forbids the line. Only the main shares of the kinetic energy are given. A line with no motion named may still stretch bonds.", "The remaining notes are on the crystal's structure and ground state.", "In our tests on oxides, the gap in r²SCAN with a U missed measured ones by 0.5 eV on average, and was about as often too wide as too narrow.", "r²SCAN+U can choose the wrong magnetic order, or give one to a crystal that really has none."], "values": {"infrared_active_lines": 4, "strongest_line_cm-1": 580, "its_intensity_km_per_mol": 2151, "total_intensity_km_per_mol": 3160, "highest_polar_longitudinal_frequency_cm-1": 699, "lines": [{"frequency_cm-1": 197, "symmetry": "T2g", "relative_intensity": null, "raman_active": true, "kinetic_energy": "Co 93%"}, {"frequency_cm-1": 222, "symmetry": "T1u", "relative_intensity": 6, "raman_active": false, "kinetic_energy": "Co 88%"}, {"frequency_cm-1": 394, "symmetry": "T1u", "relative_intensity": 4, "raman_active": false, "kinetic_energy": "Co 92%"}, {"frequency_cm-1": 580, "symmetry": "T1u", "relative_intensity": 100, "raman_active": false, "kinetic_energy": "O 69%, Co 31%", "motion": "stretches Co–O"}, {"frequency_cm-1": 665, "symmetry": "T1u", "relative_intensity": 36, "raman_active": false, "kinetic_energy": "O 85%, Co 15%", "motion": "stretches Co–O"}, {"frequency_cm-1": 697, "symmetry": "A1g", "relative_intensity": null, "raman_active": true, "kinetic_energy": "O 100%", "motion": "stretches Co–O"}], "all_absorbing_lines_cm-1": [222, 394, 580, 665], "their_relative_intensities": [6, 4, 100, 36]}, "structure": {"origin_choice": 2, "cell": {"a": 8.084}, "sites": [["Co", "8a", 0.125, 0.125, 0.125], ["Co", "16d", 0.5, 0.5, 0.5], ["O", "32e", 0.2639, 0.2639, 0.2639]], "relaxed_in": "r²SCAN+U (U = 2.3 eV on Co)", "starting_structure": "a measured one from the Crystallography Open Database"}, "measured": ["The measured highest Raman-active phonon that isn't an LO mode is about 690 cm⁻¹, at room temperature, by Raman scattering, on a polycrystal (Meena et al., Indian Journal of Pure & Applied Physics, 2018).", "A measured frequency includes anharmonicity, which a harmonic one leaves out, and a mode that the measurement doesn't see can lie higher."], "ground_state": {"method": "r²SCAN+U", "program": "dft", "energy_above_hull_meV_per_atom": 0, "magnetic_order": "antiferromagnetic"}, "notes_on_the_results": {"notes": ["Perturbation theory here doesn't take r²SCAN+U with spin, so the crystal was relaxed again in PBEsol+U, with a U of 3.32 eV on Co. These results are for that crystal, and the structure that is given is the one from which it began. The new cell is 1.5% smaller, and its gap on the k-mesh is 1.94 eV.", "The measured lines, matched by symmetry and order, are as quoted by Kupchak et al. (arXiv:1704.07148).", "The Born charges, as means over directions and each element's atoms, are 2.35 for Co and −1.76 for O. A flat surface's strongest phonon polariton, at which the permittivity is −1, lies at 694 cm⁻¹."]}, "run_times": {"this_property": ["PBEsol+U single point, 2 runs (28 atoms, 32 k-points, spin-polarised): 26 to 31 s each on 4 vCPUs (Intel Xeon).", "PBEsol+U single point (28 atoms, 196 k-points, spin-polarised): 20 s on 16 vCPUs (AMD EPYC).", "PBEsol+U search for the lowest filling of the orbitals (28 atoms, 16 k-points, spin-polarised, light settings): 2.1 min on 4 vCPUs (Intel Xeon).", "PBEsol+U relaxation (28 atoms, 32 k-points, spin-polarised, 5 steps): 29 s on 16 vCPUs (AMD EPYC).", "PBEsol+U single point with band energies, 3 runs (28 atoms, 196 k-points, spin-polarised): from 29 s (bands at 35 k-points) to 36 s (bands at 48 k-points) on 16 vCPUs (AMD EPYC), summing to 99 s.", "PBEsol+U DFPT Γ-point phonons, permittivity and Born charges with their ground state (28 atoms, 64 k-points, 128-point k-mesh for the field's response in a reduced basis, spin-polarised): 27 min on 16 vCPUs (AMD EPYC).", "Together these used 8.2 vCPU-hours."]}}